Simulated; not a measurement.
{"title": "First ligand exchange, on hydroxylated wurtzite ZnO(0001), with 5.6 bridging OH per nm²: Sn(iPr)(NMe₂)₃ binds at O–H and loses NMe₂ as HNMe₂", "sort": "first ligand exchange", "process": "Steps of this sort occur in a precursor's half-cycle of atomic layer deposition. These molecules and this surface are one of many combinations that were calculated for comparison, and need not be a working process.", "equation": "O–H* + Sn(iPr)(NMe₂)₃ → O–Sn(iPr)(NMe₂)₂* + HNMe₂", "notation": "A star marks what is bound to the surface. iPr is isopropyl and NMe₂ is dimethylamido.", "surface": "hydroxylated wurtzite ZnO(0001), with 5.6 bridging OH per nm²", "molecules": ["Sn(iPr)(NMe₂)₃, tris(dimethylamido)(isopropyl)tin", "HNMe₂, dimethylamine"], "series": [{"series": "on several surfaces: Sn(iPr)(NMe₂)₃ binds at X–H and loses NMe₂ as HNMe₂", "what_changes": "the surface", "here": "hydroxylated wurtzite ZnO(0001), with 5.6 bridging OH per nm²"}, {"series": "on hydroxylated wurtzite ZnO(0001), with 5.6 bridging OH per nm²: a precursor of Sn binds at O–H and loses NMe₂ as HNMe₂", "what_changes": "the rest of the precursor", "here": "Sn(iPr)(NMe₂)₃"}], "method": {"slab": "The slab was cut from the bulk crystal, with 4 bilayers, of which the lowest 2 are held. It has one OH for every two top Zn, at places that were sought with the learned potential PET-MAD and ranked in r²SCAN+rVV10. Its back has H on half of the O, which fills its bands. The cell has r²SCAN+rVV10's own lattice constants. The slab is undoped, so the field of the crystal's spontaneous polarisation isn't screened by carriers. For this record DFT relaxed all but the 54 held atoms of the slab's 114 (Zn₄₈H₁₂O₅₄), in a periodic cell of 11.17 by 11.17 Å at 120° (1.08 nm²) that is 30 Å high.", "dft": "Plane-wave PAW DFT in our DFT code, with a cutoff of 540 eV (around which the plane waves fade out), the Γ point alone, Gaussian smearing of 0.01 eV and a dipole correction. Each gas is one molecule in a box, at the same cutoff. Structures were converged on r²SCAN+rVV10's own forces, to 0.03 eV/Å unless a doubt says otherwise, by our optimiser, in which a learned potential only chooses the next point. Each energy is then a single point with a search for lower electronic states, magnetic ones included. The values in HSE06-D3(BJ), rev-vdW-DF2 and RPBE are such single points on r²SCAN+rVV10's structures, and not those methods' own minima or saddles. RPBE has no dispersion term, so can put a state that dispersion binds, as it does a large adsorbed molecule, far too high.", "search": "Paths were searched with the potential PET-MAD (PET-MAD-S 1.6, learned from r²SCAN without spin), with D3(BJ) added. From 16 choices of reacting atoms it relaxed 271 poses with the bonds half made, tried to climb from 33 of them to saddles, and drove the bonds from 20 other starts, and found 25 paths, repeats included. The choices were of these sorts: at an OH bonded to three Zn, with that group's own hydrogen; at an OH bonded to three Zn, with the proton of a neighbour, an OH bonded to three Zn; at an O atom bonded to four Zn, with the proton of a neighbour, an OH bonded to three Zn; at an OH bonded to three Zn, with that group's own hydrogen, from a start that also touches an O atom bonded to four Zn; at an OH bonded to three Zn, with that group's own hydrogen, from a start that also touches an OH bonded to three Zn. A second learned potential made 192 further searches for saddles and relaxed 200 poses of the adsorbed gas. 8 of the lowest paths were then tried in DFT. The record gives one that runs downhill from the gas if there is one, and otherwise the lowest, preferring those without side reactions. Each saddle has a negative curvature in DFT, and was followed down on both sides. A lower path, or another reaction altogether, may exist. Any barrier between the gas and the path's start wasn't searched for in DFT.", "zero_point_terms": "They are harmonic, from the vibrations of 16 atoms at and around the reacting bonds, with all the others held. Each is for r²SCAN+rVV10's own states, and needn't suit a method whose value is between others. None is given for a value whose free molecule isn't wholly among those atoms.", "warnings": "The optimiser's points go through the program's interface for dynamics, which can warn of a trajectory's energy whenever the search jumps to an unrelated structure. A real change of electronic state at a given structure shows against its single point, and is then listed as a doubt."}, "known_errors": ["This sort of step missed our check against measurements. Against 4 measured apparent activation energies, of silanes with silica's OH and of water with Al–CH₃, with zero-point terms added, r²SCAN+rVV10 was off by 0.27 eV on average (31% of their mean size), and too low in 2. On the same structures the error was 0.26 eV (30%) in HSE06-D3(BJ), 0.28 eV (33%) in rev-vdW-DF2, 0.48 eV (56%) in RPBE. Of 5 differences over 0.3 eV between those cases, r²SCAN+rVV10 had the right sign in 3, and was off by 0.45 eV (55%) on average. One reference was measured in supercritical CO₂, and one is our slope through two measured rates. No barrier of a metal precursor, or on a nitride, was checked. As a rough test of energies, one molecule's ligand exchanges in r²SCAN+rVV10 released this share of a whole cycle's measured heat, which includes the film's condensation: 72% for Al₂O₃.", "In 97 random steps of this kind, searched with one potential, a second search with twice the tries found a path more than 0.1 eV lower, or one with no barrier, in 16, where barriers averaged 0.9 eV. Three slower ones hadn't ended, and neither search can find a mechanism that wasn't among its routes.", "On our structures, mostly of non-metals, VASP's single points repeated 133 of r²SCAN+rVV10's barriers to 0.008 eV on average (1% of their mean size), and 159 reaction energies to 0.012 eV (1%). A finer k-mesh moved such values by under 0.01 eV on average (under 1%), and by 0.17 eV at most.", "Energies are electronic ones, extrapolated to no smearing, with no zero-point, thermal or entropy terms and no spin–orbit coupling. They hold for this slab and coverage, and the slab's size wasn't varied for this case."], "doubts": ["Some of these results are doubtful; see the notes after them."], "reacting_bonds": {"site_and_mechanism": "at an OH bonded to three Zn, with that group's own hydrogen, from a start that also touches an OH bonded to three Zn", "bonds_to_form": ["H109–N136", "Sn115–O103"], "bonds_to_break": ["O103–H109"], "pairs_that_the_search_drew_together": ["Sn115–O106"], "bonds_free_to_break_or_stay": ["Sn115–N136"]}, "outcome": "One saddle was found on the path. The path's largest rise is from the path's end to the products apart.", "values": [{"quantity": "barrier", "definition": "The energy of the saddle less that of the path's start.", "eV": {"r²SCAN+rVV10": 0.22, "HSE06-D3(BJ)": 0.18, "rev-vdW-DF2": 0.11, "RPBE": -0.03}, "agreement": "The slab's 3 methods with dispersion span 0.11 eV, or 50% of r²SCAN+rVV10's value.", "zero_point_term_to_add_eV": {"r²SCAN+rVV10": -0.11}}, {"quantity": "saddle's energy from the gas", "definition": "The energy of the saddle less that of the reactants apart. It's negative where the saddle lies below the gas's level.", "eV": {"r²SCAN+rVV10": -2.02, "HSE06-D3(BJ)": -1.95, "rev-vdW-DF2": -1.58, "RPBE": 0.62}, "agreement": "The slab's 3 methods with dispersion agree on the sign, and span 0.44 eV, or 22% of r²SCAN+rVV10's value. RPBE, without dispersion, has the opposite sign to r²SCAN+rVV10."}, {"quantity": "reverse barrier", "definition": "The energy of the saddle less that of the path's end.", "eV": {"r²SCAN+rVV10": 0.43, "HSE06-D3(BJ)": 0.41, "rev-vdW-DF2": 0.4, "RPBE": 0.46}, "agreement": "The slab's 3 methods with dispersion span 0.03 eV, or 7% of r²SCAN+rVV10's value.", "zero_point_term_to_add_eV": {"r²SCAN+rVV10": -0.15}}, {"quantity": "largest rise", "definition": "Each method's own largest rise from one state to a later one, between the reactants and the products, among the states that it calculated. In r²SCAN+rVV10 it's from the path's end to the products apart.", "eV": {"r²SCAN+rVV10": 0.75, "HSE06-D3(BJ)": 0.6, "rev-vdW-DF2": 0.59, "RPBE": 0.65}, "agreement": "The slab's 3 methods with dispersion span 0.16 eV, or 21% of r²SCAN+rVV10's value."}, {"quantity": "adsorption energy", "definition": "The energy of the path's start less that of the reactants apart. It's negative where the gas binds, before it reacts. Only places near the reacting sites were searched.", "eV": {"r²SCAN+rVV10": -2.24, "HSE06-D3(BJ)": -2.13, "rev-vdW-DF2": -1.69, "RPBE": 0.65}, "agreement": "The slab's 3 methods with dispersion agree on the sign, and span 0.55 eV, or 25% of r²SCAN+rVV10's value. RPBE, without dispersion, has the opposite sign to r²SCAN+rVV10."}, {"quantity": "reaction energy", "definition": "The energy of the products apart less that of the reactants apart. It's negative where the step releases energy. The surface after was relaxed from this path's end, and may not be in its lowest form.", "eV": {"r²SCAN+rVV10": -1.7, "HSE06-D3(BJ)": -1.76, "rev-vdW-DF2": -1.39, "RPBE": -0.29}, "agreement": "The slab's 3 methods with dispersion agree on the sign, and span 0.37 eV, or 22% of r²SCAN+rVV10's value. RPBE, without dispersion, has the same sign as r²SCAN+rVV10."}, {"quantity": "reaction energy to the lowest product found", "definition": "The same equation's energy, to the lowest product of a separate search over sites and conformers, which a learned potential proposed and DFT relaxed. No path to that product was calculated. This case's series take this value. Its route or site, before it relaxed: at an OH bonded to three Zn, with the proton of a neighbour, an OH bonded to three Zn. In it O103 is bonded to H112, Zn97 and Sn115; O106 is bonded to Sn115, Zn94 and Zn102; H112 is bonded to O103; Sn115 is bonded to O106, O103, N145, C117 and N136. It's the lower of the two in r²SCAN+rVV10, but in RPBE the product of the plain reaction energy lies lower.", "eV": {"r²SCAN+rVV10": -2.22, "HSE06-D3(BJ)": -2.13, "rev-vdW-DF2": -1.7, "RPBE": 0.14}, "agreement": "The slab's 3 methods with dispersion agree on the sign, and span 0.52 eV, or 23% of r²SCAN+rVV10's value. RPBE, without dispersion, has the opposite sign to r²SCAN+rVV10."}, {"quantity": "reaction energy before anything leaves", "definition": "The energy of the path's end less that of the reactants apart.", "eV": {"r²SCAN+rVV10": -2.45, "HSE06-D3(BJ)": -2.36, "rev-vdW-DF2": -1.98, "RPBE": 0.17}, "agreement": "The slab's 3 methods with dispersion agree on the sign, and span 0.47 eV, or 19% of r²SCAN+rVV10's value. RPBE, without dispersion, has the opposite sign to r²SCAN+rVV10."}, {"quantity": "desorption energy of what leaves", "definition": "The energy of the products apart less that of the path's end. It includes the surface's relaxation afterwards, and no barrier to it was searched for.", "eV": {"r²SCAN+rVV10": 0.75, "HSE06-D3(BJ)": 0.6, "rev-vdW-DF2": 0.59, "RPBE": -0.45}, "agreement": "The slab's 3 methods with dispersion agree on the sign, and span 0.16 eV, or 21% of r²SCAN+rVV10's value. RPBE, without dispersion, has the opposite sign to r²SCAN+rVV10."}], "rate_constants": {"about": "log₁₀ of rates in s⁻¹ over one saddle at one site, by harmonic transition-state theory. Each takes its method's energies, and r²SCAN+rVV10's quantum vibrations of the atoms that the zero-point terms cover, with those under 50 cm⁻¹ raised to that. The spread is that of the methods with dispersion. It isn't the whole error, since tunnelling, other paths, anharmonic motion and the other atoms' entropy are left out. None is given where a barrier is too low for the theory, or from a molecule that the method binds by under 3kT. They haven't been checked against measurements, and aren't rates of growth or etching.", "tables": [{"of": "From the path's start over the saddle. The molecule can desorb instead, so this doesn't rank gases by how readily they react. The products lie above this saddle, so the whole step can be far slower.", "rates": [{"celsius": 100, "log10_per_second": {"r²SCAN+rVV10": 11.3, "HSE06-D3(BJ)": 11.8, "rev-vdW-DF2": null, "RPBE": null}}, {"celsius": 200, "log10_per_second": {"r²SCAN+rVV10": 11.7, "HSE06-D3(BJ)": 12.0, "rev-vdW-DF2": null, "RPBE": null}}, {"celsius": 300, "log10_per_second": {"r²SCAN+rVV10": 11.9, "HSE06-D3(BJ)": null, "rev-vdW-DF2": null, "RPBE": null}}, {"celsius": 400, "log10_per_second": {"r²SCAN+rVV10": 12.1, "HSE06-D3(BJ)": null, "rev-vdW-DF2": null, "RPBE": null}}]}, {"of": "Backwards from the path's end over the saddle. The molecule can desorb instead, so this doesn't rank gases by how readily they react.", "rates": [{"celsius": 100, "log10_per_second": {"r²SCAN+rVV10": 8.9, "HSE06-D3(BJ)": 9.1, "rev-vdW-DF2": 9.3, "RPBE": null}, "spread_in_decades": 0.4}, {"celsius": 200, "log10_per_second": {"r²SCAN+rVV10": 9.7, "HSE06-D3(BJ)": 9.9, "rev-vdW-DF2": 10.0, "RPBE": null}, "spread_in_decades": 0.3}, {"celsius": 300, "log10_per_second": {"r²SCAN+rVV10": 10.3, "HSE06-D3(BJ)": 10.4, "rev-vdW-DF2": 10.5, "RPBE": null}, "spread_in_decades": 0.2}, {"celsius": 400, "log10_per_second": {"r²SCAN+rVV10": 10.7, "HSE06-D3(BJ)": 10.8, "rev-vdW-DF2": 10.9, "RPBE": null}, "spread_in_decades": 0.2}]}]}, "states": {"about": "All of these are r²SCAN+rVV10's, unless a key names another method. An atom's number is its place in the cell, and a bonded neighbour is any atom within about 1.3 times the sum of the covalent radii, which at a saddle can be a mere contact. Energies count from the surface before the step, with any arriving gas far away. An imaginary wavenumber is from DFT's curvature along a direction that the optimiser's model gave, so its size is a lower limit. Stiff vibrations are the harmonic ones above 1300 cm⁻¹, of the atoms around the reacting bonds alone. A slab's gap and edges are those of the whole thin slab at its k-points, surface states and underside included, so they aren't the material's own. Where a molecule has no bound empty level, its LUMO is a state of its box. The dipole is the whole cell's, and is positive where its positive end is on top.", "in_order": [{"state": "the surface before the step", "is": "a minimum", "lengths_Å": {"O103–H109": 0.96}, "stiff_vibrations_per_cm": [3829, 3830], "bonded_neighbours_Å": {"O103": "H109 0.96, Zn97 2.09, Zn92 2.20, Zn95 2.20", "O106": "H112 0.96, Zn102 2.09, Zn92 2.20, Zn94 2.21", "H109": "O103 0.96"}, "bader_charges_e": {"O103": -1.25, "O106": -1.25, "H109": 0.54}, "gap_eV": {"r²SCAN+rVV10": 1.57, "HSE06-D3(BJ)": 2.86}, "band_edges_from_the_vacuum_eV": {"r²SCAN+rVV10": {"highest_filled": -4.23, "lowest_empty": -2.67}, "HSE06-D3(BJ)": {"highest_filled": -4.99, "lowest_empty": -2.13}}, "dipole_e_Å": 0.35}, {"state": "the arriving gas", "is": "a molecule of SnC₉H₂₅N₃", "lengths_Å": {"Sn115–N136": 2.04}, "bonded_neighbours_Å": {"Sn115": "N127 2.03, N145 2.04, N136 2.04, C117 2.17", "N136": "C137 1.45, C135 1.45, Sn115 2.04"}, "bader_charges_e": {"Sn115": 1.97, "N136": -1.23}, "homo_lumo_gap_eV": {"r²SCAN+rVV10": 3.98, "HSE06-D3(BJ)": 4.62}}, {"state": "the path's start", "is": "a minimum", "energy_eV": -2.24, "lengths_Å": {"H109–N136": 1.98, "Sn115–O103": 2.18, "O103–H109": 0.98, "Sn115–O106": 2.22, "Sn115–N136": 2.18}, "stiff_vibrations_per_cm": [3465, 3760], "bonded_neighbours_Å": {"O103": "H109 0.98, Zn97 1.95, Sn115 2.18", "O106": "H112 0.96, Zn102 1.99, Sn115 2.22", "H109": "O103 0.98", "Sn115": "N145 2.10, N136 2.18, N127 2.31, O103 2.18, O106 2.22, C117 2.23", "N136": "C137 1.45, C135 1.45, Sn115 2.18"}, "bader_charges_e": {"O103": -1.27, "O106": -1.25, "H109": 0.57, "Sn115": 2.19, "N136": -1.2, "sum over the atoms from the gas": -0.01}, "gap_eV": {"r²SCAN+rVV10": 0.29, "HSE06-D3(BJ)": 1.35}, "dipole_e_Å": -0.51, "other_bonds_since_the_reactants": "Zn92–N127 formed, and Zn92–O103, Zn92–O106, Zn94–O106 and Zn95–O103 parted"}, {"state": "the saddle", "is": "a saddle", "energy_eV": -2.02, "lengths_Å": {"H109–N136": 1.34, "Sn115–O103": 2.08, "O103–H109": 1.18, "Sn115–O106": 2.24, "Sn115–N136": 2.3}, "angles_deg": {"O103–H109–N136": 145, "Sn115–N136–H109": 68, "H109–O103–Sn115": 80, "N136–Sn115–O103": 67}, "imaginary_wavenumber_per_cm": 982, "stiff_vibrations_per_cm": [1408, 1741, 3821], "bonded_neighbours_Å": {"O103": "H109 1.18, Zn97 1.90, Sn115 2.08", "O106": "H112 0.96, Zn102 1.96, Sn115 2.24", "H109": "O103 1.18, N136 1.34, Sn115 2.19", "Sn115": "O103 2.08, O106 2.24, N145 2.10, N136 2.30, N127 2.30, H109 2.19, C117 2.23", "N136": "H109 1.34, C137 1.44, C135 1.45, Sn115 2.30"}, "bader_charges_e": {"O103": -1.28, "O106": -1.25, "H109": 0.55, "Sn115": 2.19, "N136": -1.2}, "gap_eV": {"r²SCAN+rVV10": 0.41, "HSE06-D3(BJ)": 1.49}, "dipole_e_Å": -0.4, "other_bonds_since_the_reactants": "Zn92–N127 formed, and Zn92–O103, Zn92–O106, Zn94–O106 and Zn95–O103 parted"}, {"state": "the path's end", "is": "a minimum", "energy_eV": -2.45, "lengths_Å": {"H109–N136": 1.02, "Sn115–O103": 1.96, "O103–H109": 2.13, "Sn115–O106": 2.27, "Sn115–N136": 2.54}, "stiff_vibrations_per_cm": [1479, 3379, 3827], "bonded_neighbours_Å": {"O103": "Zn97 1.88, Sn115 1.96", "O106": "H112 0.96, Zn102 1.96, Sn115 2.27", "H109": "N136 1.02", "Sn115": "O103 1.96, O106 2.27, N145 2.12, N127 2.27, N136 2.54, C117 2.23", "N136": "H109 1.02, C137 1.46, C135 1.46, Sn115 2.54"}, "bader_charges_e": {"O103": -1.28, "O106": -1.25, "H109": 0.41, "Sn115": 2.18, "N136": -1.1}, "gap_eV": {"r²SCAN+rVV10": 0.5, "HSE06-D3(BJ)": 1.57}, "dipole_e_Å": -0.23, "other_bonds_since_the_reactants": "Zn92–N127 formed, and Zn92–O103, Zn92–O106, Zn94–O106 and Zn95–O103 parted"}, {"state": "the surface after the step", "is": "a minimum", "lengths_Å": {"Sn115–O103": 1.93, "Sn115–O106": 2.26}, "stiff_vibrations_per_cm": [3846], "bonded_neighbours_Å": {"O103": "Zn97 1.88, Sn115 1.93", "O106": "H112 0.96, Zn102 1.95, Sn115 2.26", "Sn115": "O103 1.93, O106 2.26, N145 2.10, N127 2.22, C117 2.20"}, "bader_charges_e": {"O103": -1.27, "O106": -1.26, "Sn115": 2.14}, "gap_eV": {"r²SCAN+rVV10": 0.41, "HSE06-D3(BJ)": 1.5}, "band_edges_from_the_vacuum_eV": {"r²SCAN+rVV10": {"highest_filled": -4.04, "lowest_empty": -3.63}, "HSE06-D3(BJ)": {"highest_filled": -4.67, "lowest_empty": -3.18}}, "dipole_e_Å": -0.26, "other_bonds_since_the_reactants": "Zn92–N127 formed, and Zn92–O103, Zn92–O106, Zn94–O106 and Zn95–O103 parted"}, {"state": "the leaving gas", "is": "a molecule of C₂H₇N", "lengths_Å": {"H109–N136": 1.01}, "stiff_vibrations_per_cm": [1477, 3517], "bonded_neighbours_Å": {"H109": "N136 1.01", "N136": "H109 1.01, C137 1.45, C135 1.45"}, "bader_charges_e": {"H109": 0.34, "N136": -1.03}, "homo_lumo_gap_eV": {"r²SCAN+rVV10": 5.15, "HSE06-D3(BJ)": 5.6}}]}, "structures": {"about": "Positions in Å of the reacting groups and the atoms that hold them, with the vacuum along +z. The slab is periodic in its plane, so two bonded atoms may be printed a cell apart. The minima and saddles are r²SCAN+rVV10's.", "the path's start": "Zn92 0.77 8.05 15.64; Zn97 -1.99 9.55 15.38; Zn102 -1.91 6.46 15.37; O103 -2.01 8.97 17.24; O106 -0.86 6.28 17.05; H109 -2.86 8.52 17.42; H112 -0.86 5.37 17.35; Sn115 -1.03 7.72 18.73; C116 -1.02 6.23 21.43; C117 -0.13 6.29 20.18; C118 0.12 4.89 19.65; H119 -1.96 5.72 21.21; H120 -0.53 5.66 22.23; H121 -1.27 7.22 21.82; H122 0.83 6.72 20.47; H123 -0.82 4.41 19.35; H124 0.56 4.25 20.42; H125 0.80 4.88 18.79; C126 1.05 9.85 17.91; N127 0.88 8.43 17.63; C128 2.07 7.72 18.13; H129 1.17 10.05 18.98; H130 1.94 10.26 17.40; H131 0.16 10.40 17.58; H132 2.24 7.90 19.20; H133 1.96 6.65 17.97; H134 2.98 8.06 17.60; C135 -3.96 7.74 19.78; N136 -3.12 7.11 18.78; C137 -3.43 5.69 18.73; H138 -5.03 7.65 19.50; H139 -3.73 8.80 19.86; H140 -3.87 7.31 20.79; H141 -2.91 5.21 17.89; H142 -4.50 5.53 18.57; H143 -3.18 5.14 19.65; C144 -1.74 10.63 19.75; N145 -1.09 9.38 20.02; C146 -0.18 9.52 21.12; H147 -2.42 10.54 18.90; H148 -1.01 11.43 19.50; H149 -2.31 10.99 20.62; H150 0.42 8.63 21.28; H151 0.53 10.36 20.97; H152 -0.70 9.74 22.07", "the saddle": "Zn92 0.80 8.04 15.62; Zn97 -1.97 9.58 15.46; Zn102 -1.96 6.50 15.41; O103 -1.81 9.44 17.35; O106 -1.55 6.58 17.32; H109 -2.77 9.17 17.99; H112 -1.49 5.71 17.73; Sn115 -0.97 8.19 18.78; C116 -1.56 7.07 21.56; C117 -0.69 6.67 20.38; C118 -0.96 5.22 19.99; H119 -2.62 6.92 21.34; H120 -1.33 6.45 22.44; H121 -1.43 8.11 21.85; H122 0.36 6.75 20.67; H123 -1.99 5.08 19.65; H124 -0.82 4.56 20.86; H125 -0.28 4.87 19.21; C126 1.89 9.15 18.03; N127 1.02 8.04 17.64; C128 1.68 6.79 18.04; H129 2.10 9.14 19.11; H130 2.87 9.08 17.52; H131 1.43 10.11 17.79; H132 1.86 6.75 19.13; H133 1.07 5.93 17.77; H134 2.66 6.68 17.56; C135 -3.64 9.53 20.12; N136 -3.21 8.58 19.11; C137 -4.15 7.49 19.00; H138 -4.61 9.97 19.85; H139 -2.91 10.33 20.22; H140 -3.77 9.06 21.11; H141 -3.85 6.81 18.20; H142 -5.17 7.87 18.78; H143 -4.23 6.91 19.94; C144 -0.57 11.20 19.55; N145 -0.36 9.84 19.93; C146 0.52 9.76 21.06; H147 -1.25 11.25 18.69; H148 0.38 11.72 19.28; H149 -1.01 11.80 20.37; H150 0.76 8.73 21.32; H151 1.48 10.28 20.88; H152 0.09 10.23 21.96", "the path's end": "Zn92 0.80 8.03 15.62; Zn97 -1.94 9.59 15.49; Zn102 -1.98 6.51 15.39; O103 -1.45 9.68 17.30; O106 -1.81 6.77 17.33; H109 -3.33 9.14 18.12; H112 -1.91 5.96 17.82; Sn115 -0.92 8.38 18.67; C116 -1.62 7.44 21.55; C117 -0.87 6.90 20.33; C118 -1.32 5.48 20.03; H119 -2.70 7.36 21.41; H120 -1.37 6.87 22.44; H121 -1.40 8.49 21.74; H122 0.19 6.87 20.58; H123 -2.38 5.43 19.76; H124 -1.21 4.84 20.92; H125 -0.75 5.01 19.23; C126 2.09 8.77 18.07; N127 1.04 7.85 17.64; C128 1.46 6.49 17.99; H129 2.30 8.69 19.15; H130 3.04 8.56 17.55; H131 1.80 9.81 17.87; H132 1.62 6.38 19.07; H133 0.69 5.78 17.69; H134 2.40 6.21 17.50; C135 -3.69 9.96 19.94; N136 -3.38 8.81 19.09; C137 -4.36 7.75 19.21; H138 -4.71 10.35 19.75; H139 -2.97 10.75 19.75; H140 -3.63 9.67 20.99; H141 -4.10 6.94 18.52; H142 -5.38 8.09 18.99; H143 -4.36 7.36 20.23; C144 -0.34 11.31 19.56; N145 -0.20 9.93 19.92; C146 0.73 9.77 21.00; H147 -1.05 11.40 18.74; H148 0.63 11.76 19.23; H149 -0.68 11.93 20.41; H150 0.89 8.72 21.26; H151 1.72 10.21 20.77; H152 0.38 10.28 21.92"}, "notes_on_the_results": {"doubts": ["This path's product lies 0.5 eV above the lowest that was found in r²SCAN+rVV10, so the rise to it is this path's alone, and the step's may be far lower."]}, "run_times": ["search for the step's paths with the learned potential PET-MAD and D3(BJ) (152 atoms): 9,028 s on 16 vCPUs (AMD EPYC).", "first guesses at the step's saddles with the learned potential PET-MAD and D3(BJ) (152 atoms): 816 s on 16 vCPUs (AMD EPYC).", "searches for saddles and their ends with a learned potential, and not DFT, 3 runs (152 atoms): 27 to 419 s each on one shared H100.", "turning groups about their bonds, with no energies: 4 s on 4 vCPUs (AMD EPYC).", "relaxations with a learned potential, and not DFT, 2 runs (142 to 152 atoms): 41 to 50 s each on one shared H100.", "checks of the proposed structures with the learned potential PET-MAD and D3(BJ), 2 runs (152 atoms): 71 to 582 s each on 8 vCPUs (AMD EPYC).", "r²SCAN+rVV10 relaxation in our DFT code, with the learned potential PET-MAD choosing the steps, 10 runs (114 to 152 atoms): 48 to 360 s each on 16 vCPUs (AMD EPYC, Intel Xeon).", "r²SCAN+rVV10 single point in our DFT code, with a search for lower electronic states, 13 runs (114 to 152 atoms): 65 to 717 s each on 16 vCPUs (AMD EPYC, Intel Xeon, Intel Xeon 6975P-C).", "r²SCAN+rVV10 relaxation of a molecule in our DFT code, with the learned potential PET-MAD choosing the steps (38 atoms): 47 s on 16 vCPUs (AMD EPYC).", "r²SCAN+rVV10 single point of a molecule in our DFT code, with a search for lower electronic states (38 atoms): 33 s on 16 vCPUs (AMD EPYC).", "r²SCAN+rVV10 search for saddles and their ends in our DFT code, with the learned potential PET-MAD choosing the steps (152 atoms): 1,568 s on 16 vCPUs (AMD EPYC).", "search for the lowest product with the learned potential PET-MAD and D3(BJ) (152 atoms): 673 s on 16 vCPUs (Intel Xeon).", "r²SCAN+rVV10 relaxation of a molecule in our DFT code, with the learned potential PET-MAD choosing the steps, 2 runs (10 atoms): 26 s each on 8 vCPUs (AMD EPYC, Intel Xeon).", "r²SCAN+rVV10 single point of a molecule in our DFT code, with a search for lower electronic states, 2 runs (10 atoms): 24 to 25 s each on 8 vCPUs (AMD EPYC).", "rev-vdW-DF2 single point in our DFT code, with a search for lower electronic states, 2 runs (114 to 142 atoms): 60 to 85 s each on 16 vCPUs (AMD EPYC, Intel Xeon).", "RPBE single point in our DFT code, with a search for lower electronic states, 2 runs (114 to 142 atoms): 37 to 46 s each on 16 vCPUs (AMD EPYC).", "HSE06-D3(BJ) single point in our DFT code, with a search for lower electronic states (142 atoms): 433 s on 16 vCPUs (Intel Xeon).", "ωB97M-V single point in our DFT code, with a search for lower electronic states (142 atoms): 879 s on 16 vCPUs (AMD EPYC).", "rev-vdW-DF2 single point of a molecule in our DFT code, with a search for lower electronic states (38 atoms): 78 s on 16 vCPUs (Intel Xeon).", "RPBE single point of a molecule in our DFT code, with a search for lower electronic states (38 atoms): 47 s on 16 vCPUs (Intel Xeon).", "HSE06-D3(BJ) single point of a molecule in our DFT code, with a search for lower electronic states (38 atoms): 170 s on 16 vCPUs (Intel Xeon).", "rev-vdW-DF2 single point of a molecule in our DFT code, with a search for lower electronic states (10 atoms): 20 s on 8 vCPUs (AMD EPYC).", "RPBE single point of a molecule in our DFT code, with a search for lower electronic states (10 atoms): 13 s on 8 vCPUs (AMD EPYC).", "HSE06-D3(BJ) single point of a molecule in our DFT code, with a search for lower electronic states (10 atoms): 24 s on 8 vCPUs (AMD EPYC).", "HSE06-D3(BJ) single point in our DFT code, with a search for lower electronic states (114 atoms): 17 s on one H200.", "rev-vdW-DF2 single points on 4 structures in our DFT code, with a search for lower electronic states (152 atoms): 417 s on 16 vCPUs (Intel Xeon).", "RPBE single points on 4 structures in our DFT code, with a search for lower electronic states (152 atoms): 421 s on 16 vCPUs (Intel Xeon).", "HSE06-D3(BJ) single points on 4 structures in our DFT code, with a search for lower electronic states (152 atoms): 1,319 s on 16 vCPUs (AMD EPYC).", "r²SCAN+rVV10 force constants by finite differences in our DFT code, 6 runs (38 to 152 atoms): 415 to 1,368 s each on 16 vCPUs (AMD EPYC, Intel Xeon).", "r²SCAN+rVV10 force constants by finite differences in our DFT code (10 atoms): 73 s on 8 vCPUs (AMD EPYC)."]}